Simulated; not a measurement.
{"formula": "SmTaO4", "space_group": "P2/c", "property": "effective masses", "method": {"name": "r²SCAN without spin–orbit coupling or phonons, as the bare bands' conductivity masses, averaged over each edge's carriers at 300 K", "program": "Our DFT code and BoltzTraP2 26.3.1", "known_error": "We have no test with 4f electrons in the core, and in our tests against HSE06 with spin–orbit coupling, r²SCAN's mean masses were 8% off for the electrons of 12 semiconductors and 13% off for the holes of nine, which were mostly too light."}, "notes": ["A carrier's mass is the harmonic mean over directions.", "The distance to the next band is the least at one k-point, among the states within 0.1 eV of the edge.", "Spin–orbit coupling on its heavy atoms can change the masses markedly.", "Real 4f levels, which are left out, can lie within the gap, and then take the place of a band edge.", "Coordinates of k are in the reciprocal axes of the conventional cell.", "The remaining notes are on the crystal's structure and ground state.", "Sm is calculated as trivalent, with its 4f electrons held in the core, so their moment and levels are left out. Its PAW file is pslibrary's, regenerated with an added f projector that was set by agreement with VASP.", "The gap in r²SCAN is usually too narrow, but the 4f levels that are left out, above all Pr's and Tb's, can really lie inside a wide gap, and make the real one narrower still.", "The ground state's values with spin–orbit coupling are our DFT code's without it, plus the changes that VASP finds in r²SCAN, since our DFT code can't add it with our PAW files that hold 4f electrons in the core."], "structure": {"cell": {"a": 5.195, "b": 5.54, "c": 5.388, "beta": 96.7}, "sites": [["Sm", "2e", 0, 0.2355, 0.25], ["Ta", "2f", 0.5, 0.6905, 0.25], ["O", "4g", 0.255, 0.089, 0.6063], ["O", "4g", 0.2721, 0.4383, 0.99]], "relaxed_in": "r²SCAN", "starting_structure": "a calculated one from the Materials Project"}, "values": {"electron_mass_mₑ": 1.6, "electron_masses_by_direction_mₑ": {"at 37° from c": 1.1, "at 37° from the normal to the bc plane": 2.1, "along b": 2.1}, "electron_density_of_states_mass_mₑ": 2.6, "effective_density_of_conduction_states_at_300_K_per_cm3": 1.1e+20, "conduction_bottom_at": "near k = (0.36, 0.5, 0.37)", "distance_to_the_next_conduction_band_eV": 0.17, "hole_mass_mₑ": 2.1, "hole_masses_by_direction_mₑ": {"at 41° from c": 1.2, "along b": 3.0, "at 41° from the normal to the bc plane": 3.8}, "hole_density_of_states_mass_mₑ": 2.2, "effective_density_of_valence_states_at_300_K_per_cm3": 8.2e+19, "valence_top_at": "Γ", "distance_to_the_next_valence_band_eV": 0.12}, "ground_state": {"method": "r²SCAN", "program": "our DFT code", "energy_above_hull_meV_per_atom": 0, "magnetic_order_without_4f_moments": "none"}, "run_times": {"this_property": ["Our DFT code, r²SCAN single point with band energies, 5 runs (12 atoms, 60 k-points): from 6 s (bands at 258 k-points) to 13 s (bands at 320 k-points) on 16 vCPUs (AMD EPYC), summing to 46 s.", "BoltzTraP2, band interpolation and Boltzmann transport (12 atoms, 6 bands, 619 irreducible k-points): 9 s on 4 vCPUs (AMD EPYC).", "Together these used 13 vCPU-minutes."]}}